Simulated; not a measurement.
{"formula": "CuC5ONH5Cl2", "space_group": "P2_1/c", "property": "a calculation that gave no result", "of": {"calculation": "magnetocrystalline anisotropy", "settings": {"functional": "r2SCAN", "self-consistent": false}}, "method": {"name": "magnetocrystalline anisotropy, for the crystal as relaxed in r²SCAN+rVV10", "program": "dft"}, "notes": ["The remaining notes are on the crystal's structure and ground state.", "Without a U, the gap in r²SCAN+rVV10 of a compound with moments on an open d shell can be several times too narrow.", "r²SCAN+rVV10 can choose the wrong magnetic order, or give one to a crystal that really has none."], "structure": {"cell": {"a": 5.843, "b": 13.492, "c": 9.562, "beta": 106.51}, "sites": [["N", "4e", 0.0755, 0.1808, 0.4633], ["H", "4e", 0.0836, 0.5899, 0.4818], ["H", "4e", 0.1534, 0.7339, 0.9245], ["H", "4e", 0.208, 0.0543, 0.8731], ["H", "4e", 0.2926, 0.13, 0.3427], ["H", "4e", 0.3989, 0.1979, 0.7843], ["Cu", "4e", 0.2758, 0.5211, 0.0907], ["C", "4e", 0.0085, 0.1484, 0.9788], ["C", "4e", 0.0348, 0.7554, 0.9879], ["C", "4e", 0.1675, 0.1296, 0.8979], ["C", "4e", 0.2232, 0.1958, 0.3805], ["C", "4e", 0.2751, 0.2087, 0.8485], ["O", "4e", 0.0323, 0.0873, 0.4967], ["Cl", "4e", 0.3701, 0.618, 0.2862], ["Cl", "4e", 0.3978, 0.5729, 0.8541]], "relaxed_in": "r²SCAN+rVV10", "starting_structure": "a measured one from the Crystallography Open Database"}, "ground_state": {"method": "r²SCAN+rVV10", "program": "dft", "energy_above_hull_meV_per_atom": 332, "magnetic_order": "antiferromagnetic"}, "notes_on_the_results": {"notes": ["The anisotropy is not settled, since second variation couldn't be solved, and self-consistent runs alone aren't made for an order of so low a symmetry. The finest k-mesh has 8 points, with a smearing of 0.05 eV."]}, "run_times": {"this_calculation": ["r²SCAN single point with force-theorem magnetic anisotropy, stopped by an error (120 atoms, 8 k-points, spin-polarised): 7.5 min on 16 vCPUs (AMD EPYC).", "r²SCAN single point (120 atoms, 8 k-points, spin-polarised): 91 s on 16 vCPUs (AMD EPYC).", "pymatgen, Ewald sums of magnetic dipoles: 2 s on 4 vCPUs (AMD EPYC).", "Together these used 2.4 vCPU-hours."]}}